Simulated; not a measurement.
{"formula": "Ni8Al2Sn", "space_group": "C2/m", "property": "Mössbauer parameters", "of": {"nucleus": "119Sn"}, "method": {"name": "r²SCAN", "program": "dft", "known_error": "In our tests its isomer shifts missed 27 measured ones by 0.12 mm/s on average, and its splittings were typically a quarter off, and too large for tin(II)."}, "notes": ["The parameters are for atoms at rest. Velocities are for the γ ray of 23.87 keV. The splitting has the sign of eQVzz, for the excited level's tabulated quadrupole moment Q of −132 mb (Stone, IAEA, INDC(NDS)-0833, 2021).", "The isomer shift is against CaSnO₃ or SnO₂, from the density at the nucleus by a straight line that is fitted to the measured shifts of 27 sites. How well it ranks similar crystals hasn't been tested.", "Spin–orbit coupling is left out, which can move the gradients at and beside Sn. In our tests it moved some heavy elements' by next to nothing, and Bi's in Bi₂Se₃ by over half."], "values": {"sites": {"Sn": {"isomer_shift_mm_per_s": 1.31, "quadrupole_splitting_mm_per_s": 0.41, "Vzz_1e21_V_per_m2": -4.91, "asymmetry": 0.03, "Vzz_axis": "at 20° to its shortest bond (to Ni)"}}}, "structure": {"cell": {"a": 12.804, "b": 3.667, "c": 5.701, "beta": 106.28}, "sites": [["Ni", "4i", 0.0944, 0, 0.4691], ["Ni", "4i", 0.183, 0, 0.9135], ["Ni", "4i", 0.3538, 0, 0.7975], ["Ni", "4i", 0.4573, 0, 0.2848], ["Al", "4i", 0.2778, 0, 0.3462], ["Sn", "2a", 0, 0, 0]], "relaxed_in": "r²SCAN", "starting_structure": "a calculated one from the Alexandria database"}, "ground_state": {"method": "r²SCAN", "program": "dft", "energy_above_hull_meV_per_atom": 82, "magnetic_order": "none"}, "notes_on_the_results": {"notes": ["By Löwdin's projections, Sn's valence shell holds 1.41 s and 3.12 p electrons, of which the p orbital along the axis of Vzz holds 1.07 electrons, and the two across it 1.03 each on average. These counts move charge from anions to cations, so they compare only between sites with like neighbours, and to about 0.03 electron. In our tests an imbalance of under 0.2 electron followed the gradient poorly. In a few test crystals an s electron was worth about +3.6 mm/s of shift, and a p electron −0.4."]}, "run_times": {"this_property": ["r²SCAN single point with electric field gradients, 2 runs (11 atoms): 30 s (800 k-points) and 42 s (1,617 k-points) on 16 vCPUs (Intel Xeon).", "r²SCAN single point (11 atoms, 800 k-points): 16 s on 16 vCPUs (AMD EPYC).", "Together these used 23 vCPU-minutes."]}}